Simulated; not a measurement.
{"formula": "Pd2Au5In4", "space_group": "P2/m", "property": "Mössbauer parameters", "of": {"nucleus": "197Au"}, "method": {"name": "r²SCAN", "program": "dft", "known_error": "Those of linear gold(I) were 11 to 38% too small, and those of square-planar gold(III) up to 1.9 mm/s off, most of all where the measured one is near zero."}, "notes": ["Spin–orbit coupling is left out, which can move the gradients at and beside Au and In. In our tests it moved some heavy elements' by next to nothing, and Bi's in Bi₂Se₃ by over half."], "values": {"sites": {"Au1": {"isomer_shift_mm_per_s": null, "quadrupole_splitting_mm_per_s": -1.69, "Vzz_1e21_V_per_m2": -15.7, "asymmetry": 0.33, "Vzz_axis": "towards a neighbouring Au"}, "Au2": {"isomer_shift_mm_per_s": null, "quadrupole_splitting_mm_per_s": -1.15, "Vzz_1e21_V_per_m2": -10.8, "asymmetry": 0.01, "Vzz_axis": "along a (towards a neighbouring Pd)"}, "Au3": {"isomer_shift_mm_per_s": null, "quadrupole_splitting_mm_per_s": -1.78, "Vzz_1e21_V_per_m2": -16.8, "asymmetry": 0.01, "Vzz_axis": "along its bonds to Au and Pd"}}}, "structure": {"cell": {"a": 7.328, "b": 3.061, "c": 9.198, "beta": 92.61}, "sites": [["Pd", "2m", 0.4199, 0, 0.3563], ["Au", "1a", 0, 0, 0], ["Au", "2m", 0.0351, 0, 0.3281], ["Au", "2m", 0.3206, 0, 0.8554], ["In", "2n", 0.2618, 0.5, 0.5722], ["In", "2n", 0.3056, 0.5, 0.1246]], "relaxed_in": "r²SCAN", "starting_structure": "a calculated one from the Alexandria database"}, "ground_state": {"method": "r²SCAN", "program": "dft", "energy_above_hull_meV_per_atom": 59, "magnetic_order": "none"}, "notes_on_the_results": {"notes": ["The parameters are for atoms at rest. Velocities are for the γ ray of 77.3 keV. The splitting has the sign of eQVzz, for the ground level's tabulated quadrupole moment Q of +547 mb (Stone, IAEA, INDC(NDS)-0833, 2021). A site's number counts its element's sites in the structure's order.", "At Au1 the isomer shift comes out as +1.50 mm/s.", "At Au2 the isomer shift comes out as +1.48 mm/s.", "At Au3 the isomer shift comes out as +1.50 mm/s.", "By Löwdin's projections in the DFT code, Au1's d orbitals hold 9.71 electrons, and dxy + dx²−y² − (dxz + dyz)/2 − dz² is +0.02, with z along the axis of Vzz; Au2's d orbitals hold 9.71 electrons, and dxy + dx²−y² − (dxz + dyz)/2 − dz² is +0.03, with z along the axis of Vzz; Au3's d orbitals hold 9.70 electrons, and dxy + dx²−y² − (dxz + dyz)/2 − dz² is +0.03, with z along the axis of Vzz. These counts move charge from anions to cations, so they compare only between sites with like neighbours, and to about 0.03 electron. A positive imbalance makes Vzz more positive, but uneven p orbitals, which aren't counted, often outweigh it.", "The isomer shift is against a source in Pt, from the density at the nucleus by a straight line that is fitted to the measured shifts of 12 sites. It misses those by nearly a fifth of their range, so the shift isn't given as a value."]}, "run_times": {"this_property": ["r²SCAN single point with electric field gradients (11 atoms, 900 k-points): 41 s on 16 vCPUs (Intel Xeon).", "r²SCAN single point with electric field gradients on a coarser k-mesh as a check (11 atoms, 440 k-points): 76 s on 4 vCPUs (Intel Xeon).", "r²SCAN single point (11 atoms, 440 k-points): 15 s on 16 vCPUs (AMD EPYC).", "Together these used 20 vCPU-minutes."]}}